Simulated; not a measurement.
{"formula": "CuMgSnS4", "space_group": "Imma", "property": "relaxed structure and formation energy", "method": {"name": "r²SCAN", "program": "dft", "known_error": "On compounds other than oxides and halides in our tests, it missed measured formation enthalpies by 0.06 eV per atom and volumes by 1.6% on average. Its competing phases and elements may have used any of our builds. Put on one zero, their energies agreed within 0.13 meV per atom in nine of ten, but about one magnetic run in fifty ended in another state."}, "notes": ["A learned potential took the relaxation's first steps, and DFT finished it. No distortion of lower symmetry was looked for, except any that an order of spins or orbitals brings, so the crystal may be unstable against one.", "The values with spin–orbit coupling rest on a further run, with no atom moved and the spins started along c. All the others leave it out.", "The hull is built from a list of measured and predicted phases of these elements, in the same method. Most of those were relaxed by a learned potential and then loosely by DFT, which in a few left the potential's cell as it was.", "In our tests the cohesive energies of 22 transition metals missed by 0.4 eV per atom on average, and a compound carries its elements' errors in proportion.", "The states at the Fermi level are averaged over about 0.1 eV.", "A label such as S1 counts that element's sites, in the structure's order.", "The formation energy is relative to fcc Cu, hcp Mg, grey Sn and orthorhombic S₈.", "Our list of phases has no other structure of this formula, so none was compared."], "caution": "Some of these results are doubtful; see the notes after them.", "structure": {"cell": {"a": 7.249, "b": 7.438, "c": 10.311}, "sites": [["Cu", "4e", 0, 0.25, 0.639], ["Mg", "4c", 0.25, 0.25, 0.25], ["Sn", "4a", 0, 0, 0], ["S", "8h", 0, 0.0085, 0.2449], ["S", "8i", 0.2499, 0.25, 0.499]], "relaxed_in": "r²SCAN", "before_relaxation": {"source": "a calculated one from the Alexandria database", "space_group": "Imma", "cell": {"a": 7.285, "b": 7.507, "c": 10.391}, "sites": [["Cu", "4e", 0, 0.25, 0.6391], ["Mg", "4c", 0.25, 0.25, 0.25], ["Sn", "4a", 0, 0, 0], ["S", "8h", 0, 0.0086, 0.2454], ["S", "8i", 0.2491, 0.25, 0.4983]]}}, "values": {"formation_energy_eV_per_atom": -0.693, "energy_above_hull_meV_per_atom": 95, "cohesive_energy_eV_per_atom": 3.65, "band_gap_eV": 0.0, "states_at_fermi_level_per_eV_per_atom": 0.61, "unenhanced_sommerfeld_coefficient_mJ_per_K2_per_mol_of_atoms": 1.45, "density_g_per_cm3": 4.0, "volume_Å3_per_atom": 19.86, "magnetic_order": "antiferromagnetic", "kind_of_order_is_decided_in_this_method": false, "net_moment_μB_per_formula_unit": 0.0, "formation_energy_with_spin_orbit_eV_per_atom": -0.691, "band_gap_with_spin_orbit_eV": 0.0, "states_at_fermi_level_with_spin_orbit_per_eV_per_atom": 0.62, "dimensions_of_bonding": 3, "is_polar": false, "nearest_neighbours_Å": {"Cu–S": 2.27, "Sn–S": 2.53, "Mg–S": 2.55}, "neighbours": {"Cu": "4 S (2 at 2.27 and 2 at 2.32 Å) [CuS₄ tetrahedron, angles 103 to 116°]", "Mg": "6 S (4 at 2.55 and 2 at 2.57 Å) [MgS₆ octahedron]", "Sn": "6 S (2 at 2.53 and 4 at 2.60 Å) [SnS₆ octahedron]", "S1": "1 Cu at 2.27 Å, 1 Sn at 2.53 Å and 2 Mg at 2.55 Å", "S2": "1 Cu at 2.32 Å, 1 Mg at 2.57 Å and 2 Sn at 2.60 Å"}, "shortest_distances_of_other_pairs_Å": {"Mg–Mg": 3.62, "Mg–Sn": 3.66, "Sn–Sn": 3.72}, "lowest_mixture_of_other_formulas": [{"formula": "Cu2MgSn3S8", "space_group": "R-3m", "share_of_atoms": 0.571, "formation_energy_eV_per_atom": -0.656, "structure_is_by_analogy": true}, {"formula": "MgS", "space_group": "Fm-3m", "share_of_atoms": 0.204, "formation_energy_eV_per_atom": -1.677, "structure_is_from": "the Materials Project"}, {"formula": "Cu3SnS4", "space_group": "I-42m", "share_of_atoms": 0.163, "formation_energy_eV_per_atom": -0.435, "structure_is_from": "Alexandria"}, {"formula": "S", "share_of_atoms": 0.061}], "energy_above_that_mixture_meV_per_atom": 95}, "notes_on_the_results": {"notes": ["Through its 4 S, Cu shares corners with 6 Mg and 6 Sn. Through its 6 S, Mg shares edges with 2 Mg and 4 Sn, and corners with 6 Cu. Through its 6 S, Sn shares edges with 4 Mg and 2 Sn, and corners with 6 Cu.", "The magnetic order is undecided, since the lowest states are too close to rank with confidence. Only some starts reach its moments, and DFT often gives such a metal moments that the real one lacks, so this one's may not be real."]}, "run_times": {"relaxation_and_ground_state": ["The learned potential PET-MAD, first guess at the structure, which DFT may not use (14 atoms): 15 s on 4 vCPUs (AMD EPYC).", "r²SCAN single point, 3 runs (14 atoms): from 9 s (128 k-points, light settings) to 17 s (45 k-points, spin-polarised) on 4 vCPUs (AMD EPYC), summing to 40 s.", "r²SCAN single point, 15 runs: from 8 s (14 atoms, 5×5×5 k-mesh, spin-polarised, light settings) to 59 s (14 atoms, 7×7×7 k-mesh, spin-polarised) on 16 vCPUs, summing to 4.4 min.", "r²SCAN relaxation, 3 runs (14 atoms): from 14 s (5×5×5 k-mesh, 6 steps) to 51 s (7×7×7 k-mesh, spin-polarised, 5 steps) on 16 vCPUs (AMD EPYC), summing to 80 s.", "r²SCAN single point with band energies (14 atoms, 7×7×7 k-mesh, bands at 153 k-points, spin-polarised): 60 s on 16 vCPUs (AMD EPYC).", "r²SCAN single point with density of states (14 atoms, 4×4×4 k-mesh, 8×8×8 k-mesh for the density of states, spin-polarised): 24 s on 16 vCPUs (AMD EPYC).", "r²SCAN+SOC single point with density of states (14 atoms, 4×4×4 k-mesh, 8×8×8 k-mesh for the density of states): 69 s on 16 vCPUs (AMD EPYC).", "Together these used 2.3 vCPU-hours."]}}